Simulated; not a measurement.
{"film": "amorphous In–Ga oxide (In:Ga = 2:1)", "defect": "one added H", "method": "Plane-wave PAW DFT in VASP 6.6.1, with the potentials In_d, Ga_d_GW, Zn, O and H, at 450 eV, in a periodic amorphous cell of about 72 metal atoms, made self-consistent at the one k-point (¼, ¼, ¼). Each run begins with a rough one in PBEsol, which in a charged cell gives a BRMIX warning, as it starts from neutral atoms. Every run is a single point at a structure that r²SCAN relaxed in our DFT code, in a cell that a learned potential had quenched. A defect's structure is a minimum from a search about one site. It needn't be the lowest there, nor its charge the stable one. The cell has one defect for about 100 O, and a uniform background cancels any charge. Its O are matched to the perfect film's by the least movement, which also names any vacant site, and a distance from the defect is from the nearest of that site and its H. r²SCAN and LAK are meta-GGAs, and HSE06 is a screened hybrid. A quadrupole coupling, as NMR sees it, is C_Q = eQV_zz/h, where V_zz is the largest principal value in size of the electric field gradient at the nucleus, with the atoms at rest and no spin. η is that tensor's asymmetry, from 0 to 1, and near 1 the sign of C_Q means little. Q is 2.85783 for ²H, −25.58 for ¹⁷O, 772 for ¹¹⁵In, 107 for ⁷¹Ga and 122 for ⁶⁷Zn, in mb (Pyykkö, Mol. Phys. 116, 1328, 2018), the last good to 8%. The cores are frozen, so their polarisation is left out. The atoms described are any H, any hydroxyl's O, the nearest metal to any H on metal and, where electrons are trapped, the nearby metal or pair of metals whose spheres gain most s electrons in r²SCAN. Beside an H, those must also match the metals that hold the electrons in our DFT code. If that leaves no O or no metal, the most changed one is added, which is that within 4 Å whose 1s level the defect moves most, up or down. In, Ga and Zn count as bonded to O within 2.65, 2.35 and 2.5 Å, and to H within 2.45, 2.2 and 2.25, and H to O within 1.3.", "film's_making": "The film is modelled by 8 cubic, periodic and stoichiometric cells of 180 atoms, with no surface and no hydrogen of their own. A learned potential cooled each from a melt, at 10 K/ps from 1,900 to 700 K, at no pressure. r²SCAN relaxed the cells to zero pressure, though a cube keeps a shear stress of about 1 GPa, and aged them: it put a vacancy (neutral, and +2) or a proton at each O, or a hydride beside each metal atom, relaxed, undid that and relaxed again, and kept any form that was over 0.04 eV lower with no O–O or metal–metal bond. A wider search can still find lower ones. A sputtered or ALD film isn't made so, and its structure may differ.", "known_errors": "Against PySCF's r²SCAN with all electrons in 11 small molecules, the gradients at In, Ga and Zn were on average 10 to 12% too small with the usual potentials, and 2 to 4% with semicore ones, which free the next s and p shells. With either they were about 4% too small at O, and 3% too large at H. In four cells of amorphous InGaZnO₄, semicore potentials raised In's by 10%, Ga's by 9% and Zn's by 4%. No value here is corrected for that. In five defects' cells with the usual potentials, a cutoff of 600 eV or four k-points moved an element's in r²SCAN by under 1% on average. No larger cell was tried, and no second code has repeated a film.", "lab_check": "Against seven measured couplings of Zn, Ga and O in crystalline oxides and hydroxides, r²SCAN's median miss was 20%, which misses our bar of 15%, LAK's 20% and HSE06's 18%. r²SCAN's were 20 to 26% too small at three Ga, 43% at the one Zn, and up to 17% too large at three O. With semicore potentials, which we tried afterwards, its median miss was 18%. We found none at In or H, or in a film.", "series": "Quadrupole couplings: added H atoms in amorphous In–Ga oxide (In:Ga = 2:1)", "cell": {"name": "cell 5, site 170, from a later search", "atoms_with_no_defect": "In48 Ga24 O108", "side_Å": 13.2, "film's_density_g/cm³": 6.44}, "charge": "+1", "hydrogen_is": "a hydroxyl", "atoms_within_4_Å_of_the_defect_or_described_below,_by_their_numbers_in_this_cell,_xyz_in_Å": "H 180: 0.00 0.00 0.00; O 170: -0.10 -0.98 -0.05; O 81: -0.45 1.80 -0.15; Ga 68: -1.74 -1.65 0.65; In 9: 1.63 -2.10 -0.29; In 21: -2.32 1.24 -1.08; O 112: 2.13 1.01 -1.73; O 163: -0.95 1.02 -2.67; O 95: -2.94 -0.62 -0.37; O 113: 2.78 -0.87 0.94; O 129: -2.07 -0.54 2.21; Ga 60: 2.07 0.17 2.33; In 0: 0.58 2.45 -1.87; O 138: 0.72 -1.01 2.98; O 142: 0.77 1.66 2.78; In 27: -0.64 2.93 1.57; O 109: -1.73 -3.21 -0.42; Ga 70: -0.68 -0.55 -3.59; In 28: -0.78 0.44 3.70; O 91: 0.99 -1.38 -3.43; In 14: 3.36 1.94 -0.36; O 116: 3.07 1.78 1.72; O 84: -2.12 2.01 2.69", "about_this_form": ["The film doesn't go back once this defect is undone, so its changes include a lasting rearrangement."], "nuclei": [{"nucleus": "²H of atom 180", "is": "a hydroxyl's H", "neighbours_(and_how_many_O_each_metal_has)": "nearest O at 0.987 and 1.86 Å; its O has Ga at 1.90 Å (5 O), In at 2.08 Å (5 O)", "C_Q_MHz": {"r²SCAN": 0.228, "LAK": 0.227, "HSE06": 0.229}, "η": {"r²SCAN": 0.09, "LAK": 0.09, "HSE06": 0.09}}, {"nucleus": "¹⁷O of atom 170", "is": "a hydroxyl's O", "neighbours_(and_how_many_O_each_metal_has)": "Ga at 1.90 Å (5 O), In at 2.08 Å (5 O); H at 0.987 Å", "from_the_defect_Å": 0.99, "in_the_perfect_film": "Ga at 1.92 Å (5 O), Ga at 1.94 Å (4 O), In at 2.06 Å (5 O)", "moved_from_there_Å": 0.51, "in_the_perfect_film_in_r²SCAN": {"C_Q_MHz": 6.2, "η": 0.2}, "C_Q_MHz": {"r²SCAN": 7.18, "LAK": 6.91, "HSE06": 7.38}, "η": {"r²SCAN": 0.66, "LAK": 0.76, "HSE06": 0.63}}, {"nucleus": "⁷¹Ga of atom 70", "is": "the most changed metal within 4 Å", "neighbours": "O at 1.80, 1.84, 1.87 and 1.94 Å; nearest metal Ga at 2.80 Å", "from_the_defect_Å": 3.7, "in_the_perfect_film": "O at 1.82, 1.85, 1.87 and 1.94 Å; nearest metal Ga at 3.16 Å", "moved_from_there_Å": 1.23, "in_the_perfect_film_in_r²SCAN": {"C_Q_MHz": 14.0, "η": 0.38}, "C_Q_MHz": {"r²SCAN": 17.8, "LAK": 17.9, "HSE06": 18.5}, "η": {"r²SCAN": 0.76, "LAK": 0.75, "HSE06": 0.74}}], "other_atoms_within_4_Å": {"columns": "the atom (and its neighbours), its distance from the defect in Å, C_Q in MHz in the perfect film in r²SCAN, the same here in r²SCAN, LAK and HSE06, and η here in r²SCAN", "rows": ["O 81 (In3) 1.86 5.62 2.86 2.57 3.06 0.18", "Ga 68 (5 O) 2.49 -16.4 14.1 14.3 -14.6 0.99", "In 9 (5 O) 2.67 260 256 253 269 0.46", "In 21 (5 O) 2.84 -149 -220 -219 -232 0.19", "O 112 (In3) 2.92 5.44 5.34 4.95 5.62 0.34", "O 163 (In3Ga, was In2Ga) 3.01 3.33 2.72 2.60 2.76 0.75", "O 95 (In2Ga, was In3Ga) 3.03 4.54 5.02 4.71 5.19 0.27", "O 113 (In2Ga) 3.06 4.69 4.59 4.28 4.82 0.75", "O 129 (In2Ga2) 3.07 3.01 2.11 2.01 2.22 0.76", "Ga 60 (5 O) 3.13 13.5 12.4 12.4 12.8 0.59", "In 0 (6 O) 3.14 322 316 312 330 0.15", "O 138 (InGa2) 3.23 4.21 5.05 4.67 5.27 0.75", "O 142 (In3Ga) 3.33 2.72 2.58 2.38 2.76 0.35", "In 27 (5 O) 3.38 52 79 78 83 0.85", "O 109 (InGa2) 3.67 -4.17 -4.65 -4.41 -4.81 0.63", "In 28 (7 O, was 6 O) 3.81 240 147 146 155 0.23", "O 91 (In2Ga) 3.83 4.45 4.55 4.22 4.78 0.58", "In 14 (5 O) 3.90 161 178 176 186 0.62", "O 116 (In2Ga2) 3.95 1.34 1.38 1.43 1.33 0.67", "O 84 (In4) 3.97 -3.46 -3.64 -3.46 -3.78 0.65"]}, "run_times": ["r²SCAN ground state, with core levels and field gradients, in VASP, 2 runs (180 to 181 atoms): 672 to 742 s each on 16 vCPUs (AMD EPYC).", "LAK ground state, with core levels and field gradients, in VASP (181 atoms): 830 s on 16 vCPUs (AMD EPYC).", "HSE06 ground state, with core levels and field gradients, in VASP (181 atoms): 3,369 s on 16 vCPUs (AMD EPYC)."]}